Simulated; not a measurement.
{"formula": "RbTlZrBr6", "space_group": "P-31c", "property": "orbital make-up of the electronic states", "method": {"name": "r²SCAN+rVV10, with Löwdin's projections of the states", "program": "our DFT code", "known_error": "In our tests on 61 crystals, our DFT code and VASP agreed within 0.05 eV on a centre and 1 point on a share nine times in ten, but another choice of orbitals often changes a share by 10 to 60% of itself, and typically moves a centre by 0.1 eV, or by 0.3 for an early metal's d and 0.7 for a metal's p."}, "notes": ["Our DFT code projects the states on free atoms' orbitals, made orthogonal by Löwdin's method, and our own script averages over energy, so counts and shares are approximate.", "A shell's centre is the mean energy of the middle 80% of its filled states, over all its element's atoms, and its marks are the means around their 10% and 90% points. Its count includes its share of the bonds, so a formally empty shell has one too.", "Energies are from the valence-band top, and states are counted down to −17 eV. A shell may have gaps between its marks, so its centre is a mean and needn't be a level. Weight in a distant band can pull a mark far out, and the centre too.", "The shares of the highest filled and the lowest empty state are means over any states that are degenerate with them. Those within 0.3 eV can differ, since a flatter band nearby can outweigh that state.", "The rest of the states lies in shells that aren't named, such as most elements' outer s, or in no orbital, as between the atoms. Most metals' empty p shells aren't projected on, so their neighbours' counts and shares take in part of that weight.", "These states are calculated without spin–orbit coupling, which would split Br 4p, Rb 4p and Tl 6p.", "The remaining notes are on the crystal's structure and ground state.", "The gap of a halide in r²SCAN+rVV10 is typically 25 to 35% too narrow, by our tests.", "With spin–orbit coupling a gap in r²SCAN+rVV10 is usually too narrow, so it needn't be nearer the real one than the gap without."], "structure": {"cell": {"a": 7.951, "c": 12.469}, "sites": [["Rb", "2b", 0, 0, 0], ["Tl", "2c", "1/3", "2/3", 0.25], ["Zr", "2d", "2/3", "1/3", 0.25], ["Br", "12i", 0.0602, 0.3993, 0.6278]], "relaxed_in": "r²SCAN+rVV10", "starting_structure": "a calculated one from the Alexandria database"}, "values": {"filled_shells": {"Rb 4p": {"electrons_per_atom": 6.0, "centre_eV": -9.36, "lower_mark_eV": -9.4, "upper_mark_eV": -9.3}, "Tl 6s": {"electrons_per_atom": 2.0, "centre_eV": -3.04, "lower_mark_eV": -4.1, "upper_mark_eV": 0.0}, "Tl 6p": {"electrons_per_atom": 0.8, "centre_eV": null, "lower_mark_eV": null, "upper_mark_eV": -0.8}, "Zr 4d": {"electrons_per_atom": 2.5, "centre_eV": null, "lower_mark_eV": null, "upper_mark_eV": -1.4}, "Br 4p": {"electrons_per_atom": 5.4, "centre_eV": -1.46, "lower_mark_eV": -2.8, "upper_mark_eV": -0.3}}, "shares_within_0.3_eV_of_the_valence_band_top_percent": {"Br 4p": 81, "Tl 6s": 16, "Zr 4d": 2, "the rest": 1}, "shares_within_0.3_eV_of_the_conduction_band_bottom_percent": {"Zr 4d": 78, "Br 4p": 16, "Tl 6p": 2, "the rest": 4}, "shares_of_the_highest_filled_state_percent": {"Br 4p": 73, "Tl 6s": 23, "Zr 4d": 3, "the rest": 1}, "shares_of_the_lowest_empty_state_percent": {"Zr 4d": 80, "Br 4p": 13, "Tl 6p": 4, "the rest": 3}}, "ground_state": {"method": "r²SCAN+rVV10", "program": "our DFT code", "energy_above_hull_meV_per_atom": 72, "magnetic_order": "none"}, "notes_on_the_results": {"notes": ["Part of Tl 6p lies far down, among the s bands, which pull its lower mark down to −13.7 eV, and can pull its centre too, which comes out at −3.89 eV, so neither is given as a value.", "Part of Zr 4d lies far down, among the s bands, which pull its lower mark down to −9.5 eV, and can pull its centre too, which comes out at −2.65 eV, so neither is given as a value.", "The highest energy at which Rb 4p holds most of the states is −9.29 eV, and the next band begins 5.10 eV above that."]}, "run_times": {"this_property": ["Our DFT code, r²SCAN+rVV10 single point with density of states (18 atoms, 48 k-points, 320-point k-mesh for the density of states): 34 s on 16 vCPUs (Intel Xeon)."]}}